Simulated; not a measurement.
{"formula": "Sr2Re6S11", "space_group": "R-3c", "property": "spin–orbit splittings at the band edges", "method": {"name": "r²SCAN with spin–orbit coupling", "program": "dft", "known_error": "In our tests on 11 semiconductors with no atom heavier than tellurium, r²SCAN's split-off energies were typically 5% under the measured ones (in Carrier and Wei, arXiv:cond-mat/0403409), while its gaps are usually too narrow, and its spin splittings have had only one test against measurement (Sakano et al., arXiv:1205.3005)."}, "notes": ["The bands, and so the gap, were made self-consistent with spin–orbit coupling, with no atom moved.", "The crystal has an inversion, which with time reversal keeps every level twofold, so no band's spins are split.", "Coordinates of k are in the reciprocal axes of the conventional cell.", "The remaining notes are on the crystal's structure and ground state.", "The gap in r²SCAN is typically 20 to 30% too narrow, by our tests.", "With spin–orbit coupling a gap in r²SCAN is usually too narrow, so it needn't be nearer the real one than the gap without."], "caution": "The crystal's structure or ground state is in some doubt; see the notes after the results.", "structure": {"cell": {"a": 9.14, "c": 31.611}, "sites": [["Sr", "12c", 0, 0, 0.1896], ["Re", "36f", 0.0269, 0.176, 0.4659], ["S", "12c", 0, 0, 0.0925], ["S", "18e", 0.7435, 0, 0.25], ["S", "36f", 0.0062, 0.3896, 0.1969]], "relaxed_in": "r²SCAN", "starting_structure": "a calculated one from the Materials Project"}, "values": {"r²SCAN_gap_without_the_coupling_eV": 1.62, "r²SCAN_gap_with_the_coupling_eV": 1.5, "valence_top_at": "Γ", "conduction_bottom_at": "near k = (0.42, 0, 0.67)", "valence_spin_splitting_meV": 0, "valence_spin_splitting_coefficient_α_eV_Å": 0, "conduction_spin_splitting_meV": 0, "conduction_spin_splitting_coefficient_α_eV_Å": 0}, "ground_state": {"method": "r²SCAN", "program": "dft", "energy_above_hull_meV_per_atom": 0, "magnetic_order": "none"}, "notes_on_the_results": {"notes": ["Without the coupling, neither edge is a threefold level that lies clear of the other bands, so no split-off energy is given.", "The remaining notes are on the crystal's structure and ground state.", "The ground state's band edges weren't searched for again with spin–orbit coupling, so its gap with that may be too wide."]}, "run_times": {"this_property": ["r²SCAN+SOC single point with band energies (38 atoms, 16 k-points, with a search for the band edges over many further k-points): 43 s on 16 vCPUs (AMD EPYC)."]}}